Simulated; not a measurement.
{"formula": "YPdSb", "space_group": "F-43m", "property": "elastic stiffness", "method": {"name": "r²SCAN, from the stresses under strains of about 1% with the atoms relaxed, at 0 K", "program": "dft", "known_error": "In our tests of r²SCAN on semiconductors and insulators without moments, the bulk modulus was typically 6% from the measured one (167 crystals), and the shear modulus 4%, mostly too high (57)."}, "notes": ["The constants are the independent ones, in Voigt's notation.", "The first three moduli are a polycrystal's, as Hill's means of Reuss's and Voigt's bounds, and they give the sound speeds and the Debye temperature. The hydrostatic bulk modulus is a single crystal's, in the limit of zero pressure. The minimum conductivity is Cahill's estimate of what vibrations alone would carry in the same solid fully disordered, at high temperature, and isn't the crystal's.", "An elastically stable crystal can still have unstable vibrations.", "The values leave out spin–orbit coupling."], "caution": "The crystal's structure or ground state is in some doubt; see the notes after the results.", "structure": {"cell": {"a": 6.575}, "sites": [["Y", "4a", 0, 0, 0], ["Pd", "4c", 0.25, 0.25, 0.25], ["Sb", "4b", 0.5, 0.5, 0.5]], "relaxed_in": "r²SCAN", "starting_structure": "a calculated one from the Materials Project"}, "values": {"bulk_modulus_GPa": 95.6, "shear_modulus_GPa": 47.6, "young_modulus_GPa": 123, "poisson_ratio": 0.29, "elastically_stable": true, "elastic_constants_GPa": {"C11": 154, "C12": 66.4, "C44": 50.3}, "density_g_per_cm3": 7.41, "hydrostatic_bulk_modulus_GPa": 95.6, "bulk_modulus_bounds_GPa": [95.6, 95.6], "shear_modulus_bounds_GPa": [47.5, 47.7], "universal_anisotropy_index": 0.02, "bulk_over_shear_modulus": 2.01, "young_moduli_along_x_y_z_GPa": [114, 114, 114], "linear_compressibilities_along_x_y_z_per_TPa": [3.49, 3.49, 3.49], "longitudinal_sound_speed_km_per_s": 4.63, "transverse_sound_speed_km_per_s": 2.53, "mean_sound_speed_km_per_s": 2.83, "debye_temperature_K": 293, "minimum_lattice_thermal_conductivity_W_per_m_K": 0.65}, "ground_state": {"method": "r²SCAN", "program": "dft", "energy_above_hull_meV_per_atom": 0, "magnetic_order": "none"}, "notes_on_the_results": {"notes": ["The remaining notes are on the crystal's structure and ground state.", "Without spin–orbit coupling, a narrow gap in r²SCAN of a compound of Sb, Te, Hg or Tl can be too wide as well as too narrow."]}, "run_times": {"this_property": ["r²SCAN relaxation in a fixed cell for the elastic constants, 2 runs (3 atoms, 16×16×16 k-mesh, 4 steps): 53 to 58 s each on 16 vCPUs (AMD EPYC)."]}}